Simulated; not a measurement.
{"property": "hyperfine couplings of a paramagnetic defect, as ESR and ENDOR would see them", "host": "monoclinic HfO₂", "formula": "HfO2", "defect": "F on a site of O next to an interstitial N", "symbol": "F_O–N_i", "charge": 1, "spin_S": "1/2", "lies_on": "site 2 of O's 2 kinds (3 Hf at a mean 2.08 Å in the crystal)", "method": "Every coupling is calculated by DFT, and not measured, in the plane-wave PAW program VASP 6.6.1 (a patched build), with the tensors as in Szász, Hornos, Marsman and Gali (Phys. Rev. B 88, 075202). Each is under its method's name: the screened hybrid HSE06; DD-PBE0, an unscreened hybrid with a share of 1/ε∞ = 0.22 of exact exchange (with ε∞ from r²SCAN in our DFT code); the meta-GGA r²SCAN; or the GGA PBEsol. With less exact exchange a trapped carrier tends to spread further. The cell has 144 sites, on r²SCAN's lattice from our DFT code, with the Γ point alone, a cutoff of 400 eV and the PAW files F, Hf_sv, N and O. The starting structure and the spin came from an earlier search over sites, shapes and spins, in r²SCAN and HSE06 in our DFT code. HSE06 relaxed it at that spin, aiming at forces under 0.05 eV/Å. Each method was then made self-consistent at that one structure and spin, from HSE06's orbitals. The contact term includes VASP's perturbative term for the core's polarisation at F, N and O, which VASP finds with a GGA's potential in every method. It leaves out the frozen core's polarisation at Hf. No quadrupole coupling is given for Hf, as the field gradient there depends too much on the PAW file or on spin–orbit coupling. The calculation is scalar-relativistic, with no spin–orbit coupling, and so has no g shift and no orbital term. It has no vibrations either. Nuclear spins, moments and abundances are from EasySpin's table, after Stone (IAEA INDC(NDS)-0658 and 0650).", "lab_check": "For nuclei other than transition-metal guests' own, the method passed its check against 73 measured couplings of 45 centres: HSE06's median error in a coupling's size was 7%, with 65 within 30%. DD-PBE0's was 7%, r²SCAN's 10% and PBEsol's 19%. HSE06's median error in 16 measured quadrupole couplings' sizes was 8%, and 58 of 71 centres had the point group of their source's model. Signs weren't checked, and many of the measured values were read from abstracts or from others' tables. Another 8 measured centres have no finished calculation.", "known_error": "In tests in HSE06 on a few centres, the largest coupling of the atom with the most spin changed by up to 7% in a cell twice as large (5 centres, in SiC, AlN, Si₃N₄ and HfO₂), by up to 3% with a higher cutoff and finer grids (9 centres), and by under 1% when relaxed further (10). In the first two of those tests, weaker couplings changed by up to 11% and 6%. All of those were at the Γ point. For five more centres in smaller cells of InGaZnO₄, In₂O₃ and ZnO, three of them at a mean-value point, the higher cutoff and finer grids changed none by over 4%. In narrower gaps the spin reaches further, and the errors are larger: for Se⁺ in Si, in PBEsol, 512 sites on a mesh changed the nearest Si's coupling by about 20%, and a weaker one by over a factor of two. Each PAW file was tested on a few small radicals or free ions, against all-electron X2C in PySCF in the same functional, with the coupling's operator by our own code. Each isotope below has VASP's error in a for the worst test with s-like spin, and for the worst with pure p or d spin, whose a comes from polarisation alone, where there was such a test. Those errors are percentages of the all-electron HSE06 value, and a positive one lies on the side away from zero. With p or d spin, much of r²SCAN's and PBEsol's difference from HSE06 in a is this error in the core's treatment, so b and the atoms' spins compare the functionals more fairly. The field gradients weren't tested in that way. Quadrupole couplings of B, Zn, Ga, Ge and In may be somewhat off. Searching 61 defects again, with three times the random moves, found a lower state at 7 of their 183 stable charges (4%).", "definitions": "Couplings are for H = S·A·I, with the state's whole spin S, and include the sign of the isotope's magnetic moment. The isotropic part a is the contact term. The axial part b is half of the dipolar principal value of largest size, so an axial tensor has a + 2b along its axis and a − b across it. At g = 2, 28.0 MHz splits a line by 1 mT. Vzz is the electric field gradient's principal value of largest size, and η is |Vxx − Vyy|/|Vzz|. In the methods other than HSE06, b and Vzz are from the principal values whose axes lie nearest to HSE06's. An atom's spin is the net spin, in electrons, of all the space that is nearer to it than to any other atom, so a vacancy's is shared among its neighbours. The parts by angular momentum are those within its PAW sphere, which misses much of a diffuse orbital and can take in some of a neighbour's. Places are in Å from the defect's middle. They and the axes are in the Cartesian frame of the primitive cell below. A small v is a vacancy.", "notes": ["In the search this charge was never the lowest, at any Fermi level in the gap, so it would be seen only out of equilibrium, as after light or irradiation."], "structure_in_HSE06": {"in_words": "One N lies 0.89 Å from a 3-fold site of O, with 1 O at 1.39 Å and 4 Hf at 2.20 to 2.92 Å. One F lies on a 3-fold site of O, with 3 Hf at 2.15 to 2.26 Å, 5 O at 2.45 to 2.73 Å and 1 N at 2.54 Å. Those two atoms are 2.54 Å apart.", "atoms_as_element_x_y_z_spin": ["N -0.45 1.19 -0.07 0.73", "F 0.45 -1.19 0.07 0.00", "O 0.05 2.06 -1.03 0.17", "Hf -1.49 -2.09 -0.11 0.00", "Hf 1.62 0.64 -0.57 0.00", "Hf 1.10 -1.65 2.15 0.00", "Hf -1.45 3.22 0.01 -0.01", "O 2.56 -0.46 1.09 0.00", "O -0.65 -2.65 1.78 0.00", "O -0.72 2.65 1.94 0.05", "O -0.25 -3.54 -0.80 0.00", "O 0.72 -0.08 -2.34 0.01", "O 2.15 -3.15 0.91 0.00", "O -2.45 2.10 -1.71 0.00", "O -2.02 -0.58 -1.51 0.03", "Hf -0.99 0.98 -2.79 0.00", "O -2.46 -0.49 1.10 0.00", "O -3.02 2.06 0.93 0.00", "Hf -1.80 1.01 2.51 0.00", "O 2.17 2.08 0.87 0.00", "O -0.07 -0.08 2.73 0.00"]}, "spin_on_all_atoms_by_element": {"HSE06": {"F": 0.0, "Hf": -0.01, "N": 0.73, "O": 0.28}, "DD-PBE0": {"F": 0.0, "Hf": -0.01, "N": 0.72, "O": 0.29}, "r²SCAN": {"F": 0.0, "Hf": -0.01, "N": 0.71, "O": 0.3}, "PBEsol": {"F": 0.0, "Hf": 0.0, "N": 0.65, "O": 0.34}}, "isotopes": {"¹⁴N": {"I": "1", "γ/2π_MHz/T": 3.078, "Q_barn": 0.02044, "natural_abundance_percent": 99.632, "tests_on_radicals": {"with s-like spin": {"all_electron_a_in_HSE06_MHz": 127, "VASP's_error_percent": {"HSE06": 2, "r²SCAN": 13, "PBEsol": 5}}, "with pure p spin": {"all_electron_a_in_HSE06_MHz": 26.2, "VASP's_error_percent": {"HSE06": 6, "r²SCAN": 67, "PBEsol": 22}}, "VASP's_error_in_b_in_HSE06_percent": 3}}, "¹⁹F": {"I": "1/2", "γ/2π_MHz/T": 40.078, "natural_abundance_percent": 100.0, "tests_on_radicals": {"with s-like spin": {"all_electron_a_in_HSE06_MHz": 999, "VASP's_error_percent": {"HSE06": -1, "r²SCAN": 7, "PBEsol": 0}}, "with pure p spin": {"all_electron_a_in_HSE06_MHz": 153, "VASP's_error_percent": {"HSE06": 32, "r²SCAN": 205, "PBEsol": 59}}, "VASP's_error_in_b_in_HSE06_percent": 1}}, "¹⁷O": {"I": "5/2", "γ/2π_MHz/T": -5.774, "Q_barn": -0.0256, "natural_abundance_percent": 0.038, "tests_on_radicals": {"with s-like spin": {"all_electron_a_in_HSE06_MHz": -275, "VASP's_error_percent": {"HSE06": 3, "r²SCAN": 15, "PBEsol": 6}}, "with pure p spin": {"all_electron_a_in_HSE06_MHz": -58.8, "VASP's_error_percent": {"HSE06": 5, "r²SCAN": 69, "PBEsol": 19}}, "VASP's_error_in_b_in_HSE06_percent": 2}}, "¹⁷⁷Hf": {"I": "7/2", "γ/2π_MHz/T": 1.728, "Q_barn": 3.37, "natural_abundance_percent": 18.6, "tests_on_radicals": {"with pure d spin": "none", "with s-like spin": {"all_electron_a_in_HSE06_MHz": 511, "VASP's_error_percent": {"HSE06": 10, "r²SCAN": 10, "PBEsol": 12}}, "VASP's_error_in_b_in_HSE06_percent": -7}}}, "about_the_shells": "No symmetry was imposed on the runs. The approximate point group has those of the crystal's operations that keep the nearby atoms within 0.07 Å (0.2 Å in a flexible network, if its bonds match), and the main spins and their couplings within 15%, in HSE06 or on a mesh if one was run. Spins and tensors are averaged over it, since the supercell and its k-point often have less symmetry than the defect. Where they split like nuclei by more than that, the group found is too low. A shell is the nuclei of one element that lie about as far from the defect's middle and whose principal values match within about 5% of the largest, by symmetry or by chance. Its values are their mean, and its place, neighbours and axis are those of one of them. Only the defect's own atoms, those with the most spin and the most strongly coupled are given, and none that lies nearly as close to the defect's image in the next cell. The values are for one frozen structure, whose spin can be gathered on fewer atoms than ESR finds. A real centre that hops or tunnels between like distortions shows their average, and one on another of the host's sites may differ.", "approximate_point_group": "C1", "shells": [{"nucleus": "¹⁴N", "count": 1, "role": "the defect's own and the one with the most spin in HSE06", "place_Å": "-0.45 1.19 -0.07", "neighbours": "1 O at 1.39 Å and 4 Hf at 2.20 to 2.92 Å", "spin_on_each_atom": {"HSE06": 0.727, "DD-PBE0": 0.721, "r²SCAN": 0.712, "PBEsol": 0.652}, "spin_in_its_sphere_in_HSE06": {"s": 0.018, "p": 0.501}, "isotropic_a_MHz": {"HSE06": 25.9, "DD-PBE0": 24.5, "r²SCAN": 48.5, "PBEsol": 16.7}, "core's_part_of_a_in_HSE06_MHz": -39.1, "axial_b_MHz": {"HSE06": 38.9, "DD-PBE0": 38.7, "r²SCAN": 39.1, "PBEsol": 34.3}, "principal_values_in_HSE06_MHz": [104, -14.5, -11.5], "axis_of_b_in_HSE06": "0.43 0.56 0.71", "quadrupole_coupling_eQVzz/h_MHz": {"HSE06": -6.11, "DD-PBE0": -6.08, "r²SCAN": -6.05, "PBEsol": -5.53}, "η_in_HSE06": 0.69}, {"nucleus": "¹⁹F", "count": 1, "role": "the defect's own", "place_Å": "0.45 -1.19 0.07", "from_the_nearest_atom_with_the_most_spin_Å": 2.54, "neighbours": "3 Hf at 2.15 to 2.26 Å and 1 O at 2.45 Å", "spin_on_each_atom": {"HSE06": 0.002, "DD-PBE0": 0.002, "r²SCAN": 0.002, "PBEsol": 0.003}, "spin_in_its_sphere_in_HSE06": {"p": 0.001}, "isotropic_a_MHz": {"HSE06": 0.98, "DD-PBE0": 1.11, "r²SCAN": -0.56, "PBEsol": 1.95}, "core's_part_of_a_in_HSE06_MHz": -1.81, "axial_b_MHz": {"HSE06": 6.35, "DD-PBE0": 6.41, "r²SCAN": 6.62, "PBEsol": 6.79}, "principal_values_in_HSE06_MHz": [13.7, -6.34, -4.4], "axis_of_b_in_HSE06": "-0.45 0.78 -0.43"}, {"nucleus": "¹⁷O", "count": 1, "place_Å": "0.05 2.06 -1.03", "from_the_nearest_atom_with_the_most_spin_Å": 1.39, "neighbours": "1 N at 1.39 Å and 3 Hf at 2.16 to 2.31 Å", "spin_on_each_atom": {"HSE06": 0.174, "DD-PBE0": 0.176, "r²SCAN": 0.175, "PBEsol": 0.186}, "spin_in_its_sphere_in_HSE06": {"s": 0.003, "p": 0.142}, "isotropic_a_MHz": {"HSE06": -19.7, "DD-PBE0": -18.3, "r²SCAN": -30.7, "PBEsol": -9.04}, "core's_part_of_a_in_HSE06_MHz": 26.4, "axial_b_MHz": {"HSE06": -33.5, "DD-PBE0": -33.5, "r²SCAN": -32.5, "PBEsol": -33.7}, "principal_values_in_HSE06_MHz": [-86.7, 15.7, 11.8], "axis_of_b_in_HSE06": "0.42 0.57 0.71", "quadrupole_coupling_eQVzz/h_MHz": {"HSE06": -9.74, "DD-PBE0": -9.7, "r²SCAN": -9.81, "PBEsol": -8.96}, "η_in_HSE06": 0.24}, {"nucleus": "¹⁷O", "count": 1, "place_Å": "-0.72 2.65 1.94", "from_the_nearest_atom_with_the_most_spin_Å": 2.5, "neighbours": "3 Hf at 2.04 to 2.14 Å", "spin_on_each_atom": {"HSE06": 0.051, "DD-PBE0": 0.052, "r²SCAN": 0.057, "PBEsol": 0.067}, "spin_in_its_sphere_in_HSE06": {"s": 0.002, "p": 0.044}, "isotropic_a_MHz": {"HSE06": -15.2, "DD-PBE0": -14.8, "r²SCAN": -17.8, "PBEsol": -12.0}, "core's_part_of_a_in_HSE06_MHz": 7.42, "axial_b_MHz": {"HSE06": -9.11, "DD-PBE0": -9.24, "r²SCAN": -10.0, "PBEsol": -10.9}, "principal_values_in_HSE06_MHz": [-33.5, -6.25, -6.01], "axis_of_b_in_HSE06": "-0.28 0.61 0.74", "quadrupole_coupling_eQVzz/h_MHz": {"HSE06": 0.91, "DD-PBE0": 0.85, "r²SCAN": 0.67, "PBEsol": 0.49}, "η_in_HSE06": 0.93}, {"nucleus": "¹⁷O", "count": 1, "place_Å": "-2.02 -0.58 -1.51", "from_the_nearest_atom_with_the_most_spin_Å": 2.77, "neighbours": "4 Hf at 2.13 to 2.27 Å", "spin_on_each_atom": {"HSE06": 0.027, "DD-PBE0": 0.028, "r²SCAN": 0.03, "PBEsol": 0.034}, "spin_in_its_sphere_in_HSE06": {"s": 0.002, "p": 0.021}, "isotropic_a_MHz": {"HSE06": -14.2, "DD-PBE0": -14.1, "r²SCAN": -16.1, "PBEsol": -13.6}, "core's_part_of_a_in_HSE06_MHz": 3.44, "axial_b_MHz": {"HSE06": -4.54, "DD-PBE0": -4.61, "r²SCAN": -5.02, "PBEsol": -5.21}, "principal_values_in_HSE06_MHz": [-23.3, -9.72, -9.68], "axis_of_b_in_HSE06": "0.61 0.68 0.42", "quadrupole_coupling_eQVzz/h_MHz": {"HSE06": -0.86, "DD-PBE0": -0.86, "r²SCAN": -0.83, "PBEsol": -0.83}, "η_in_HSE06": 0.52}, {"nucleus": "¹⁷⁷Hf", "count": 1, "place_Å": "1.62 0.64 -0.57", "from_the_nearest_atom_with_the_most_spin_Å": 2.2, "neighbours": "6 O at 2.11 to 2.21 Å, 1 N at 2.20 Å and 1 F at 2.26 Å", "spin_on_each_atom": {"HSE06": -0.005, "DD-PBE0": -0.004, "r²SCAN": -0.005, "PBEsol": -0.001}, "spin_in_its_sphere_in_HSE06": {"d": -0.007}, "isotropic_a_MHz": {"HSE06": -12.8, "DD-PBE0": -12.6, "r²SCAN": -14.2, "PBEsol": -11.3}, "axial_b_MHz": {"HSE06": 0.58, "DD-PBE0": 0.59, "r²SCAN": 0.58, "PBEsol": 0.64}, "principal_values_in_HSE06_MHz": [-13.7, -13.2, -11.7], "axis_of_b_in_HSE06": "0.12 0.24 0.96"}, {"nucleus": "¹⁷⁷Hf", "count": 1, "place_Å": "-1.45 3.22 0.01", "from_the_nearest_atom_with_the_most_spin_Å": 2.27, "neighbours": "7 O at 2.07 to 2.29 Å and 1 N at 2.27 Å", "spin_on_each_atom": {"HSE06": -0.007, "DD-PBE0": -0.007, "r²SCAN": -0.008, "PBEsol": -0.006}, "spin_in_its_sphere_in_HSE06": {"d": -0.007}, "isotropic_a_MHz": {"HSE06": -12.0, "DD-PBE0": -11.8, "r²SCAN": -12.6, "PBEsol": -10.4}, "axial_b_MHz": {"HSE06": -0.27, "DD-PBE0": -0.26, "r²SCAN": -0.3, "PBEsol": -0.26}, "principal_values_in_HSE06_MHz": [-12.6, -11.9, -11.6], "axis_of_b_in_HSE06": "0.72 -0.66 -0.22"}, {"nucleus": "¹⁷⁷Hf", "count": 1, "place_Å": "-0.99 0.98 -2.79", "from_the_nearest_atom_with_the_most_spin_Å": 2.78, "neighbours": "7 O at 2.04 to 2.31 Å and 1 N at 2.78 Å", "spin_on_each_atom": {"HSE06": 0.002, "DD-PBE0": 0.003, "r²SCAN": 0.003, "PBEsol": 0.007}, "spin_in_its_sphere_in_HSE06": {"d": 0.001}, "isotropic_a_MHz": {"HSE06": -3.53, "DD-PBE0": -3.04, "r²SCAN": -2.73, "PBEsol": 1.53}, "axial_b_MHz": {"HSE06": 0.62, "DD-PBE0": 0.64, "r²SCAN": 0.62, "PBEsol": 0.79}, "principal_values_in_HSE06_MHz": [-4.64, -3.67, -2.29], "axis_of_b_in_HSE06": "0.43 0.86 0.27"}], "agreement_between_methods": {"about": "Each is against HSE06. The overlap is 1 − Σ|s − s′|/Σ(|s| + |s′|) over all atoms, and is 1 where their spins are the same. The counts and the mean are over the shells above that have a principal value of 5 MHz or more in HSE06, and the mean is of the changes' sizes, in the principal value whose axis lies nearest to that of HSE06's largest. DD-PBE0 has nearly HSE06's share of exact exchange in this host, so their agreement is little test.", "DD-PBE0": {"overlap_of_the_atoms'_spins": 0.99, "shells_with_the_same_sign_of_a": "7 of 7", "same_strongest_shell": true, "mean_change_in_the_largest_principal_value_percent": 1}, "r²SCAN": {"overlap_of_the_atoms'_spins": 0.98, "shells_with_the_same_sign_of_a": "6 of 7", "same_strongest_shell": true, "mean_change_in_the_largest_principal_value_percent": 12}, "PBEsol": {"overlap_of_the_atoms'_spins": 0.93, "shells_with_the_same_sign_of_a": "7 of 7", "same_strongest_shell": true, "mean_change_in_the_largest_principal_value_percent": 10}}, "host_crystal": {"space_group": "P2_1/c", "primitive_cell_Å": ["5.1136 0.0000 -0.0068", "0.0000 5.1816 0.0000", "-0.8647 0.0000 5.2237"], "supercell_matrix": [[-1, 2, -1], [1, 2, 1], [2, -1, -1]], "nearest_image_Å": 12.4}, "run_times": ["a rough start in PBEsol or PBEsol+U, an HSE06 relaxation, and the couplings in HSE06 and then in the three other methods, in VASP (145 atoms): 9,970 s on 16 vCPUs (AMD EPYC)."]}